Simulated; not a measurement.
{"formula": "BiInSn2Br8", "space_group": "P-1", "property": "electric field gradients and quadrupole couplings", "method": {"name": "r²SCAN+rVV10", "program": "dft", "known_error": "In our tests on 74 crystals, 83 quadrupole couplings of various elements lay typically 10% from the measured ones, and within 25% four times in five, though small ones can be far off."}, "notes": ["The gradients are for atoms at rest. Vzz is the tensor's principal value of largest size. A coupling is the size of eQVzz/h, for the isotope's tabulated quadrupole moment Q (Stone, IAEA, INDC(NDS)-0833, 2021, and for Bi arXiv:2503.19488). A site's number counts its element's sites in the structure's order. The gradients are calculated with harder PAW data than usual, which can change the gradients at elements other than Bi by about a tenth.", "Spin–orbit coupling is left out, which can move the gradients at and beside Bi, In and Sn. In our tests it moved some heavy elements' by next to nothing, and Bi's in Bi₂Se₃ by over half.", "The remaining notes are on the crystal's structure and ground state.", "Without spin–orbit coupling, the gap in r²SCAN+rVV10 of a compound of Pb, Bi or Po can be far wider than the real one, as it is in PbTe and Bi₂Te₃.", "With spin–orbit coupling a gap in r²SCAN+rVV10 is usually too narrow, so it needn't be nearer the real one than the gap without."], "structure": {"cell": {"a": 6.606, "b": 7.068, "c": 9.205, "alpha": 85.66, "beta": 87.16, "gamma": 89.85}, "sites": [["Bi", "1a", 0, 0, 0], ["In", "1b", 0, 0, 0.5], ["Sn", "2i", 0.5117, 0.5017, 0.7446], ["Br", "2i", 0.2463, 0.8413, 0.7761], ["Br", "2i", 0.2398, 0.3423, 0.9752], ["Br", "2i", 0.2661, 0.8595, 0.2219], ["Br", "2i", 0.2564, 0.373, 0.5512]], "relaxed_in": "r²SCAN+rVV10", "starting_structure": "a calculated one from the Alexandria database"}, "values": {"sites": {"Bi": {"Vzz_1e21_V_per_m2": -6.92, "asymmetry": 0.21, "Vzz_axis": "at 22° to its shortest bond (to Br)", "isotope": "209Bi", "quadrupole_coupling_size_MHz": 70.6, "highest_NQR_line_MHz": 11.7}, "In": {"Vzz_1e21_V_per_m2": -3.04, "asymmetry": 0.29, "isotope": "115In", "quadrupole_coupling_size_MHz": 56.7, "highest_NQR_line_MHz": 9.38}, "Sn": {"Vzz_1e21_V_per_m2": -9.17, "asymmetry": 0.14}, "Br1": {"Vzz_1e21_V_per_m2": 26.7, "asymmetry": 0.54, "isotope": "79Br", "quadrupole_coupling_size_MHz": 199, "highest_NQR_line_MHz": 104}, "Br2": {"Vzz_1e21_V_per_m2": 26.8, "asymmetry": 0.71, "isotope": "79Br", "quadrupole_coupling_size_MHz": 200, "highest_NQR_line_MHz": 108}, "Br3": {"Vzz_1e21_V_per_m2": 25.0, "asymmetry": 0.64, "isotope": "79Br", "quadrupole_coupling_size_MHz": 186, "highest_NQR_line_MHz": 99.4}, "Br4": {"Vzz_1e21_V_per_m2": 21.6, "asymmetry": 0.52, "isotope": "79Br", "quadrupole_coupling_size_MHz": 161, "highest_NQR_line_MHz": 84.0}}}, "ground_state": {"method": "r²SCAN+rVV10", "program": "dft", "energy_above_hull_meV_per_atom": 87, "magnetic_order": "none"}, "notes_on_the_results": {"notes": ["By Löwdin's projections, Bi's p orbital along the axis of Vzz holds 0.67 electrons, and the two across it 0.66 each on average. These counts move charge from anions to cations, so they compare only between sites with like neighbours, and to about 0.03 electron. In our tests an imbalance of under 0.2 electron followed the gradient poorly."]}, "run_times": {"this_property": ["r²SCAN+rVV10 single point with electric field gradients (12 atoms, 96 k-points, 800 eV cutoff): 74 s on 16 vCPUs (Intel Xeon).", "r²SCAN+rVV10 single point (12 atoms, 96 k-points): 24 s on 16 vCPUs (Intel Xeon).", "Together these used 26 vCPU-minutes."]}}